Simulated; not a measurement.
{"formula": "Fe7C3", "space_group": "Pnma", "property": "relaxed structure and ground state", "method": {"name": "HSEsol", "program": "dft", "in_general": "The crystal is relaxed with density functional theory in a plane-wave PAW code, using HSEsol, a hybrid of PBEsol with a quarter of exact exchange at short range, with spin. DFT starts from a learned potential's guess (PET-MAD or PET-OMat) where that lies near the starting structure, and from the starting structure too where the guess goes far. A few collinear magnetic orders are tried wherever a moment survives, and the relaxation keeps the starting symmetry unless such an order lowers it. All this is at 0 K, for perfectly ordered crystals, without zero-point energy, spin–orbit coupling, a Hubbard U or long-range dispersion forces. Here r²SCAN relaxes each crystal first and searches its magnetic orders. HSEsol then relaxes it again on a coarser k-mesh, and its energy is corrected to the usual mesh by the change that r²SCAN shows between the two. In HSE06, where we tested it, that leaves an error of about 2 meV per atom in an insulator, and up to 20 in a metal. Where both functionals give a crystal no moments and a gap of over 0.15 eV, and r²SCAN shows that the coarser mesh displaces its structure, that is corrected in the same way.", "caveats": ["In a magnetic alloy or element, HSEsol has several states of the d orbitals, and one of lower symmetry may lie below this one. In our tests in HSE06 one did in four of eight such metals, by 0.04 to 0.21 eV per atom. Opposed spins can themselves lower the symmetry and reach such a state, so the difference between the two orders may be off by as much.", "HSEsol keeps HSE06's screening length, which HSE06's authors chose partly by its agreement with 13 solids' measured band gaps."]}, "notes": ["In a magnetic alloy or element, HSEsol has several states of the d orbitals, and one of lower symmetry may lie below this one. In our tests in HSE06 one did in four of eight such metals, by 0.04 to 0.21 eV per atom. Opposed spins can themselves lower the symmetry and reach such a state, so the difference between the two orders may be off by as much.", "HSEsol began from r²SCAN's result, and ran on a coarser k-mesh. Its energy is corrected to the usual mesh by the change that r²SCAN shows between the two, which in a metal leaves it uncertain by 5 to 20 meV per atom."], "structure": {"cell": {"a": 4.249, "b": 7.071, "c": 12.306}, "sites": [["Fe", "4c", 0.029, 0.25, 0.1218], ["Fe", "4c", 0.2457, 0.25, 0.9173], ["Fe", "4c", 0.2467, 0.25, 0.7094], ["Fe", "8d", 0.0277, 0.0607, 0.3141], ["Fe", "8d", 0.2507, 0.5672, 0.0243], ["C", "4c", 0.4723, 0.25, 0.0636], ["C", "8d", 0.0307, 0.0291, 0.8403]], "relaxed_in": "HSEsol", "starting_structure": "a calculated one from the Materials Project", "before_relaxation": {"space_group": "Pnma", "cell": {"a": 4.517, "b": 6.857, "c": 11.762}, "sites": [["Fe", "4c", 0.077, 0.25, 0.1279], ["Fe", "4c", 0.2754, 0.25, 0.9123], ["Fe", "4c", 0.3022, 0.25, 0.6994], ["Fe", "8d", 0.058, 0.0637, 0.309], ["Fe", "8d", 0.2476, 0.5663, 0.0162], ["C", "4c", 0.4674, 0.25, 0.0613], ["C", "8d", 0.0436, 0.0261, 0.8521]]}}, "values": {"volume_Å3_per_atom": 9.24, "density_g_per_cm3": 7.67, "formation_energy_eV_per_atom": 0.291, "band_gap_eV": 0.0, "magnetic_order": "ferromagnetic", "net_spin_moment_μB_per_formula_unit": 18.74, "largest_atomic_spin_moment_μB": 2.84}, "notes_on_the_results": {"notes": ["Relaxed Fe₇C₃: space group Pnma, 40 atoms in the primitive cell, 9.24 Å³ per atom, 7.67 g/cm³", "Neighbours: Fe1 and Fe4 have 4 C (3 at 2.01 to 2.04 and 1 at 2.47 to 2.48 Å) and 11 Fe at 2.48 to 2.75 Å. Fe2 has 3 C at 2.04 Å and 12 Fe at 2.56 to 2.71 Å. Fe3 has 4 C (2 at 2.07 and 2 at 2.42 Å, the nearest two 98° apart) and 11 Fe at 2.35 to 2.72 Å. Fe5 has 4 C (2 at 2.06 to 2.07 and 2 at 2.48 to 2.54 Å, the nearest two 147° apart) and 11 Fe at 2.40 to 2.75 Å. C1 and C2 have 9 Fe (6 at 2.01 to 2.07 and 3 at 2.42 to 2.54 Å).", "Formation energy: 0.291 eV per atom, from ferromagnetic bcc Fe (space group Im-3m) and graphite (space group P6_3/mmc).", "Magnetism: undecided, since HSEsol can't rank its best parallel and opposed orders. The results here are for the one that is ferromagnetic, with a net moment of 18.74 μB per formula unit (μ₀M = 2.362 T). The moments within atomic spheres, whose radii are about 0.4 of each atom's shortest bond and so grow with it, are Fe1 2.64, Fe2 2.78, Fe3 2.81, Fe4 2.61, Fe5 2.84, C1 −0.12, C2 −0.14 μB. r²SCAN searched the magnetic orders from 41 collinear starts, and its best with opposed spins was then relaxed in HSEsol too. In HSEsol that lies 11.9 meV per Fe above parallel spins, give or take 29 on these k-meshes, which is too little to rank them. In r²SCAN itself, the best order with opposed spins lies 45 meV per Fe above parallel spins.", "r²SCAN had relaxed the crystal to 9.12 Å³ per atom.", "Band gap (HSEsol): none, so it is a metal."]}, "run_times": {"this_calculation": ["The learned potential PET-OMat, first guess at the structure, which DFT may not use (40 atoms): 9 s on 4 vCPUs (AMD EPYC).", "r²SCAN single point, 50 runs: from 18 s (40 atoms, 30 k-points, spin-polarised) to 6.6 min (40 atoms, 240 k-points, spin-polarised) on 16 vCPUs, summing to 52 min.", "r²SCAN relaxation, 4 runs (40 atoms, spin-polarised): from 2.0 min (126 k-points, 7 steps) to 2.8 min (96 k-points, 9 steps) on 16 vCPUs (AMD EPYC), summing to 9.7 min.", "HSEsol single point, 4 runs (40 atoms, 30 k-points, spin-polarised): 12 to 16 min each on 32 vCPUs (AMD EPYC), summing to 53 min.", "HSEsol relaxation, 2 runs (40 atoms, 30 k-points, spin-polarised): 49 min (9 steps) and 87 min (16 steps) on 32 vCPUs (AMD EPYC).", "Together these used 117 vCPU-hours."]}}